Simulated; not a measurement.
{"formula": "RuO2", "space_group": "Pa-3", "property": "optical response and colour of a metal", "method": {"name": "r²SCAN", "program": "dft", "known_error": "In our tests on 21 metals, its reflectance near 633 nm missed the measured one by 4 percentage points in the median, but by 19 to 28 in copper, TiN and AuAl₂, and in an earlier test by 38 in VN."}, "notes": ["The spectrum is that of independent particles, without local fields or spin–orbit coupling. The free electrons' damping isn't calculated, but taken as 0.1 eV. The transitions between bands are smeared by 0.1 eV, and their lifetimes, which would smooth peaks and dips, are left out.", "A reflectance is a flat surface's at normal incidence, and the colour is that of its mirror reflection in daylight. They and ε are means over polarisations. The film is free-standing and has that mean ε, and the sunlight is AM1.5G. The sphere is far smaller than the wavelength, and a value for a range is a mean over photon energy. The dip is the lowest clear local minimum from 390 to 750 nm, and its place is only rough.", "These are the figures of the magnetic order that is given, and can change much with that order. The plasma energy and colour can be far off if the moments are false. Its magnetic order, with its orbitals, has less symmetry than the structure, and so adds to any difference between polarisations. Domains, or warmth, would average that part out.", "The lowest plasmon is taken as the first energy at which ε₁ rises through zero with an ε₂ under 2, or under 5 if that zero is sharp. The strongest peak of energy loss can lie far higher. Over 8 eV ε₁ often grazes zero, so the plasmon can be many eV wide, and another zero could have counted. Its energy hasn't been tested against measurement.", "The remaining notes are on the crystal's structure and ground state.", "A real form can lie above another if it is made at high pressure or temperature. DFT can also misrank two forms, as r²SCAN puts rutile above anatase, and hcp Co above bcc.", "Without a U, r²SCAN can turn an insulating oxide or halide with moments into a metal.", "r²SCAN can give a metal moments that are too large, or that the real one lacks, and can choose the wrong order."], "caution": "The crystal's structure or ground state is in some doubt; see the notes after the results.", "values": {"unscreened_plasma_energy_of_free_electrons_eV": 2.62, "lowest_plasmon_eV": 10.99, "interband_onset_eV": null, "reflectance_percent": {"450 nm": 19, "550 nm": 41, "633 nm": 57, "650 nm": 59}, "permittivity_at_633_nm": {"ε1": -5.5, "ε2": 8.2}, "dip_in_reflectance": {"wavelength_nm": 470, "reflectance_percent": 16}, "interband_ε2": {"0.5 eV": 57, "0.75 eV": 47, "1 eV": 32, "1.25 eV": 24, "1.5 eV": 19, "2 eV": 7.5, "3 eV": 4.6, "5 eV": 5.9}, "plasmonic_quality_−ε1/ε2_at_633_nm": 0.67, "colour_CIELAB": {"L*": 70, "a*": 9, "b*": 33, "C*": 34}, "sunlight_absorbed_by_an_opaque_piece_percent": 49, "daylight_through_a_10_nm_film_percent": 58, "width_of_hyperbolic_range_eV": null, "absorption_of_a_small_sphere_in_water_um2_per_um3": {"400 to 700 nm": 25, "700 to 1350 nm": 6.8}, "mean_interband_ε2_from_800_to_2500_nm": 35}, "measured": ["Measured on RuO2 (P42/mnm): plasma energy 5.22 eV (Drude term of Drude-Lorentz fit, bulk)."], "structure": {"cell": {"a": 4.848}, "sites": [["Ru", "4a", 0, 0, 0], ["O", "8c", 0.3503, 0.3503, 0.3503]], "relaxed_in": "r²SCAN", "starting_structure": "a calculated one from the Materials Project"}, "ground_state": {"method": "r²SCAN", "program": "dft", "energy_above_hull_meV_per_atom": 74, "magnetic_order": "antiferromagnetic"}, "notes_on_the_results": {"notes": ["The free electrons' plasma energy is 2.62 eV (2.7 along b, 2.6 along c and 2.5 along a). The mean ε₁ first rises through zero at 0.35 eV, but with an ε₂ of 71 that is too damped to count as a plasmon. The lowest zero that is sharp, or has little loss, is the plasmon at 10.99 eV.", "Up to 8 eV, the mean ε₂ of the transitions between bands has local peaks of 8.8 at 3.8 eV and 9.4 at 6.1 eV. It is already over 1 at 0.3 eV, the lowest energy that is looked at, so no onset is given. A clear window, in which it stays under 1 just above the plasmon, is looked for only where the plasmon lies under 5 eV.", "At 633 nm, depending on the polarisation, the reflectance runs from 53 to 62%, a contrast of 9 points.", "Between 0.5 and 5 eV, a small sphere of it in water absorbs with its most prominent peak at 2.31 eV, where its cross-section for each volume is 42 μm² per μm³ and ε is −1.1 + 4.2i for the polarisation that absorbs most. The sphere's plasmon needs ε₁ near −3.5 and a small ε₂.", "From 0.31 eV to 0.82 eV, ε₁ is negative for one polarisation and positive for another, and that is the widest of several such stretches. But to count as hyperbolic it has to be larger in size than ε₂ in both, and no such range is 0.05 eV wide. Within that stretch it comes nearest at 0.72 eV, where ε is −7.9 + 53i along a and 7.7 + 51i along c.", "The order of its spins splits polarisations that the structure makes alike, so its contrast between polarisations and any hyperbolic range may owe something to that order, and aren't given as values.", "The remaining notes are on the crystal's structure and ground state.", "The crystal lies 74 meV per atom above another structure of this formula, a measured one (COD 9007541) in space group P4_2/mnm.", "The ground state leaves out spin–orbit coupling, which is strong on Ru, and can change or remove the moments, and with them the order and any gap."]}, "run_times": {"this_property": ["r²SCAN single point with independent-particle optics (12 atoms, 700 k-points, 60 empty bands, spin-polarised): 2.0 h on 16 vCPUs (AMD EPYC)."]}}